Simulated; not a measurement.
{"formula": "BaCu2SnS4", "space_group": "P3_121", "property": "point defect", "of": {"defect": "Ho on Cu's site"}, "method": {"name": "HSE06 supercell at one k-point, with the atoms held where r²SCAN left them after a search in PBEsol, and corrected for its size, with the 4f electrons of Ho held in the core, as many as Ho³⁺ has", "program": "VASP 6.6.1, with our DFT code for the band gap and the permittivities, and pydefect 0.10.1 for the correction", "known_error": "This sort of defect wasn't checked systematically, but donors' levels deeper than 0.1 eV were 0.3 eV from measured ones on average, and anion vacancies' 0.5 eV; any level at which the 4f shell of Ho gains or loses an electron is missing, and so is any charge that needs one."}, "notes": ["Charges from +2 to −4 were calculated, in a supercell of 72 atoms whose images lie 11.1 Å apart. There, at one mean-value k-point, away from Γ, VASP relaxed 32 defect structures with PBEsol, and then, with r²SCAN, the best at each charge that the defect held. A relaxation stops, often at its first step in the second functional, once it is predicted to gain under 4 meV more in the first or 8 meV in the second, and that gain is counted. One that runs out of steps may have up to 50 meV left. The size correction (after Kumagai and Oba) uses a static permittivity of 11.2 to 11.8 by axis.", "The 4f electrons of Ho are held in the core, so any band edge, level or trapping that they would bring is left out.", "Only the nearest neighbours are listed, so longer bonds may be left out.", "The remaining notes are on the crystal's structure and ground state.", "r²SCAN puts Cu's and Ag's filled d levels too high, so such a compound's gap is typically 0.6 to 1.1 eV too narrow, and can close."], "values": {"host_band_gap_eV": 1.6, "stable_charges": [2, 0], "transition_levels": [{"charges": "+2/0", "above_valence_band_eV": 0.99, "below_conduction_band_eV": 0.61}]}, "structure": {"cell": {"a": 6.389, "c": 15.718}, "sites": [["Ba", "3a", 0.4261, 0, "1/3"], ["Cu", "6c", 0.0635, 0.4321, 0.4214], ["Sn", "3b", 0.2945, 0, "5/6"], ["S", "6c", 0.0601, 0.5582, 0.0469], ["S", "6c", 0.1124, 0.7653, 0.502]], "relaxed_in": "r²SCAN", "starting_structure": "a calculated one from the Materials Project"}, "ground_state": {"method": "r²SCAN", "program": "our DFT code", "energy_above_hull_meV_per_atom": 0, "magnetic_order": "none"}, "notes_on_the_results": {"notes": ["VASP then ran HSE06 on five of the defect's structures and on the perfect cell, with the atoms held. Those are the states that were stable in r²SCAN or might become so, and the hybrid hasn't tested any other charge. The valence-band top is the perfect cell's highest level, moved by r²SCAN's step from its k-point to the true top, and the gap of 1.6 eV is HSE06's by our DFT code. These values leave out spin–orbit coupling, which narrows the ground state's gap by 0.02 eV.", "As the Fermi level rises through the gap, the defect's charge goes from +2 to 0. (+2/0) lies 0.99 eV above the valence-band top and 0.61 eV below the conduction-band bottom. It takes more than one electron at once (negative U), and there the charge +1 lies 0.42 eV higher. No negative state was found to be stable in the gap (though the crossing (0/−2) lies only 0.01 eV inside the conduction band).", "Counting from the valence-band top, the study from r²SCAN's energies, in the same gap, has (+2/0) at 0.92 eV; (0/−2) at 1.51 eV.", "At a charge of +2, it has 5 S at 2.56 to 2.91 Å, where Cu had 4 S at 2.31 to 2.37 Å (of which 1 S is now 3.51 Å away), and lies 1.4 Å off the site. At a charge of 0, it has 5 S at 2.54 to 2.90 Å, where Cu had 4 S at 2.31 to 2.37 Å (of which 1 S is now 3.94 Å away), and lies 1.8 Å off the site, and one S atom has moved 0.8 Å off its site."]}, "run_times": {"this_property": ["Our DFT code, HSE06 single point with band energies (24 atoms, 36 k-points, bands at 1 k-point): 5.0 min on 16 vCPUs (AMD EPYC).", "Our DFT code, r²SCAN single point with band energies (24 atoms, 50 k-points, bands at 4 k-points): 34 s on 4 vCPUs (AMD EPYC).", "Our DFT code, r²SCAN DFPT Γ-point phonons, permittivity and Born charges with their ground state (24 atoms, 72 k-points, further k-points of its own for the field's response): 6.9 min on 16 vCPUs (Intel Xeon 6975P-C).", "pydefect, finite-size charge corrections, 54 runs: 2 to 6 s each on 4 vCPUs, summing to 2.7 min.", "Its runs, timed or not, include those on the perfect crystal, and the semilocal search for the defect's structures."]}}